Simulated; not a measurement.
{"formula": "TlInS2", "space_group": "C2/c", "property": "Bader charges", "method": {"name": "r²SCAN+rVV10, with Bader's analysis of the density", "program": "our DFT code", "known_error": "In our tests on over 100 crystals, our DFT code's and VASP's mean charges of an element differed by 0.01 e in the median, and by about 0.3 e at most, in perchlorates, where our DFT code's match a calculation with all the electrons."}, "notes": ["A Bader charge is not an oxidation state: in a salt it's usually smaller, and in an alloy it also counts how the atoms share the space.", "Our own script averages the atoms' charges, and gives any maximum of the density on a bond between two like atoms of a non-metal or metalloid to those atoms.", "The values leave out spin–orbit coupling.", "The remaining notes are on the crystal's structure and ground state.", "The gap in r²SCAN+rVV10 is typically 20 to 30% too narrow, by our tests."], "caution": "The crystal's structure or ground state is in some doubt; see the notes after the results.", "values": {"mean_charges_e": {"Tl": 0.65, "In": 1.32, "S": -0.98}, "mean_basin_volumes_Å3": {"Tl": 30.0, "In": 18.3, "S": 29.8}}, "structure": {"cell": {"a": 10.951, "b": 10.943, "c": 15.078, "beta": 107.16}, "sites": [["Tl", "8f", 0.0676, 0.2351, 0.3817], ["Tl", "8f", 0.1907, 0.487, 0.122], ["In", "8f", 0.0863, 0.1537, 0.6522], ["In", "8f", 0.1648, 0.399, 0.8574], ["S", "4e", 0, 0.4697, 0.25], ["S", "4e", 0, 0.9831, 0.25], ["S", "8f", 0.0598, 0.2923, 0.9577], ["S", "8f", 0.1881, 0.0498, 0.5476], ["S", "8f", 0.2365, 0.2311, 0.2354]], "relaxed_in": "r²SCAN+rVV10", "starting_structure": "a calculated one from the Materials Project"}, "ground_state": {"method": "r²SCAN+rVV10", "program": "our DFT code", "energy_above_hull_meV_per_atom": 35, "magnetic_order": "none"}, "notes_on_the_results": {"notes": ["The remaining notes are on the crystal's structure and ground state.", "The crystal's relaxation moved far from the starting structure.", "The crystal lies 35 meV per atom above another structure of this formula, a measured one (COD 7222901) in space group P6_3/mmc."]}, "run_times": {"this_property": ["Our DFT code, r²SCAN+rVV10 single point with Bader charges (32 atoms, 48 k-points): 31 s on 16 vCPUs (AMD EPYC)."]}}